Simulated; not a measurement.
{"formula": "CaLaCuTe2Se", "space_group": "Cmcm", "property": "spin–orbit splittings at the band edges", "method": {"name": "r²SCAN with spin–orbit coupling", "program": "dft", "known_error": "In our tests on 11 semiconductors with no atom heavier than tellurium, r²SCAN's split-off energies were typically 5% under the measured ones (in Carrier and Wei, arXiv:cond-mat/0403409), while its gaps are usually too narrow, and its spin splittings have had only one test against measurement (Sakano et al., arXiv:1205.3005)."}, "notes": ["The bands, and so the gap, were made self-consistent with spin–orbit coupling, with no atom moved.", "The crystal has an inversion, which with time reversal keeps every level twofold, so no band's spins are split.", "Coordinates of k are in the reciprocal axes of the conventional cell.", "The remaining notes are on the crystal's structure and ground state.", "r²SCAN+rVV10 puts Cu's and Ag's filled d levels too high, so such a compound's gap is typically 0.6 to 1.1 eV too narrow, and can close."], "caution": "Some of these results are doubtful; see the notes after them.", "structure": {"cell": {"a": 4.265, "b": 13.949, "c": 11.228}, "sites": [["Ca", "4c", 0, 0.2677, 0.25], ["La", "4a", 0, 0, 0], ["Cu", "4c", 0, 0.5245, 0.25], ["Te", "8f", 0, 0.3461, 0.5806], ["Se", "4c", 0, 0.9223, 0.25]], "relaxed_in": "r²SCAN+rVV10", "starting_structure": "a calculated one from the Open Quantum Materials Database"}, "values": {"r²SCAN_gap_without_the_coupling_eV": 0.94, "r²SCAN_gap_with_the_coupling_eV": 0.84, "valence_top_at": "Γ", "conduction_bottom_at": "zone-boundary point k = (0, 1, 0)", "valence_spin_splitting_meV": 0, "valence_spin_splitting_coefficient_α_eV_Å": 0, "conduction_spin_splitting_meV": 0, "conduction_spin_splitting_coefficient_α_eV_Å": 0}, "ground_state": {"method": "r²SCAN+rVV10", "program": "dft", "energy_above_hull_meV_per_atom": 106, "magnetic_order": "none"}, "notes_on_the_results": {"notes": ["Without the coupling, the valence edge at Γ has three levels within 190 meV. With it, the second pair of levels there lies 139 meV lower than the first, and the third 360 meV lower. The closest fit to one threefold level has a split-off energy of 257 meV. That doesn't count as a value, since without the coupling another level lies only 117 meV beyond them, and may be among those pairs.", "Without the coupling, the conduction edge isn't a threefold level that lies clear of the other bands, so it gets no split-off energy."]}, "run_times": {"this_property": ["r²SCAN single point, 2 runs (12 atoms): 10 s (24 k-points) and 20 s (108 k-points) on 4 vCPUs (AMD EPYC).", "r²SCAN single point with band energies (12 atoms, 80 k-points, bands at 100 k-points): 17 s on 16 vCPUs (AMD EPYC).", "r²SCAN single point with band energies (12 atoms, 80 k-points, bands at 9 k-points): 17 s on 4 vCPUs (AMD EPYC).", "r²SCAN+SOC single point with band energies (12 atoms, 81 k-points, with a search for the band edges over many further k-points): 23 s on 16 vCPUs (AMD EPYC).", "Together these used 14 vCPU-minutes."]}}